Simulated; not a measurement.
{"step": "Al(EtCp)I2* → AlI2* + (EtCp)*", "abbreviations": {"EtCp": "ethylcyclopentadienyl, C7H9"}, "face": "CoAl(110)", "about": "Part of a network of reactions for the thermal atomic layer deposition of CoAl on itself. The slab was cut from the crystal at rev-vdW-DF2's lattice (a = 2.839 Å), and is 6.2 Å thick, with its lowest 50% of atoms held and Al and Co outermost. It's the face that NiAl and RhAl have lowest in rev-vdW-DF2, and its surface energy is 5% above that of CoAl's own lowest, (210), at the middle of the film's range of chemical potentials. In rev-vdW-DF2's tests of this slab with Cl, CO and an adatom, a finer k-mesh than the energies' moved an energy of adsorption by up to 0.02 eV (0.8%), a wider cell (where the site was the same) by 0.006 eV (0.3%), and more held layers by 0.04 eV (1.9%), where the percentages are of those energies' mean size. The clean slab has no moment in rev-vdW-DF2, but r²SCAN+rVV10 has a magnetic state that is 41 meV an atom lower, which isn't used.", "method": "Plane-wave PAW DFT in our DFT code. rev-vdW-DF2 made the structures and vibrations, from starts that learned potentials proposed, and r²SCAN+rVV10, optB88-vdW and RPBE are single points on those structures. optB88-vdW is close kin to rev-vdW-DF2, so their agreement shows little, and RPBE has no dispersion, so it binds large fragments too weakly. A star marks what is adsorbed. Each fragment is alone in its cell on a clean face, where a film that grows is crowded and rough. Energies are electronic, with no zero-point energy unless they say so. The slab is Al56Co56, with its lowest 56 atoms held, in a cell of 1.60 nm² by 22.5 Å, with a dipole correction. Its k-mesh is 2×2 shifted for structures and 2×2 shifted for energies, which are extrapolated from a Gaussian smearing of 0.2 eV. Each energy had a search for lower electronic states. rev-vdW-DF2's also tested for a magnet, and the other methods have spin only where it found one. Wavenumbers are with the slab held still, so by the reduced mass the stretch of a bond to one of its atoms is too low, by up to about half where that atom is much the lighter. Reactants and products are each at their lowest found, and apart, from runs that aren't among those timed here. Free molecules and solids were relaxed in rev-vdW-DF2 too, in cells and meshes of their own, and each method has one cutoff for them and the slab. Atoms count as bonded within 1.22 times the sum of their covalent radii plus 0.1 Å, and hollows of different stacking aren't told apart.", "search": "The learned potential PET-MAD began 64 scans, and refined the lowest, which it also tried at 24 other places. Another learned potential climbed from 32 copies of the lowest tops. A second search began from a low pose of Al(EtCp)I2* that DFT had relaxed. DFT tried 1 of the lowest paths, and a lower one may exist. Moves between sites and conformers are taken to be faster than the step. One calculator jumped between all these structures, which is the likely cause of any warning on its trajectory's energy.", "known_errors": ["Against 15 barriers of small molecules on Ru, Rh, Ir and NiAl, derived from measurements (three are those of functionals that match molecular beams, one of them RPBE), the mean absolute error was 0.41 eV (46% of the mean size) in rev-vdW-DF2, 0.50 (55%) in r²SCAN+rVV10, 0.35 (39%) in optB88-vdW and 0.16 (18%) in RPBE. On average rev-vdW-DF2 put the 7 from the gas 0.56 eV (77%) too low, the 5 splittings on the surface 0.29 eV (31%) too low and the 3 recombinations 0.28 eV (22%) too high. In rev-vdW-DF2, 29 differences between them of over 0.2 eV (0.87 on average) were 58% off, and 86% had the right sign. So rev-vdW-DF2 missed our pass mark (0.2 eV and 25%, with differences under 50% off and 85% right in sign). RPBE met it. Trends between faces are barely tested. No measured case had a halogen, a precursor or a large ligand, or was on Mo or a silicide.", "In all 26 whole reactions that were checked against tabulated enthalpies (of metal halides, carbonyls and RuO₄), all four methods put the way from the gaseous precursor to the film too far uphill, by a mean 1.6 to 1.9 eV a molecule (47% to 57% of the mean size). Their spread doesn't show this error, and how it's shared among the steps is unknown.", "A random 162 steps were searched again on PET-MAD alone, about three times as hard and from another seed. In rev-vdW-DF2 its top was over 0.1 eV lower (about 14% of a typical barrier) in 24, and that much higher in 11. Only 10 of the lower ones were converged saddles that lead to the products, and those were at most 0.5 eV lower.", "As a test of the program alone, VASP made r²SCAN+rVV10 single points on the same structures for 1099 steps of smaller fragments without spin. Its barriers differed from our DFT code's by a mean 0.004 eV (0.6% of their mean size), and by at most 0.03."], "outcome": "The top is a saddle that was converged on DFT's forces, with a negative curvature along its mode. DFT relaxations from its two sides gave the structures before and after it. Those could stop at 0.05 eV/Å, so either may be a shelf and no true minimum.", "top_above_the_reactants_eV": {"r²SCAN+rVV10": 1.67, "optB88-vdW": 1.38, "RPBE": 1.39}, "top_above_the_free_molecule_eV": {"r²SCAN+rVV10": -2.94, "optB88-vdW": -2.46, "RPBE": -0.3, "signs": "agree"}, "reaction_energy_eV": {"rev-vdW-DF2": 0.18, "r²SCAN+rVV10": 0.33, "optB88-vdW": 0.12, "RPBE": -0.23, "range": "0.56 eV, 260% of their mean size (0.21 eV without RPBE)", "signs": "differ, but only by RPBE's"}, "rates": {"about": "By transition-state theory, at kT/h over the highest in free energy of the top and the two sides, with no tunnelling, diffusion or count of equivalent paths. Where two fragments meet, a constant is per site, and is to be multiplied by both coverages. The adsorbate's atoms vibrate harmonically on a rigid slab, with imaginary modes and those under 50 cm⁻¹ raised to that, which understates the entropy of what is loosely bound.", "°C": [200, 300, 400], "forward": {"rev-vdW-DF2_zero_point_change_to_the_top_eV": -0.02, "rev-vdW-DF2_prefactor_over_the_top_at_300_°C_per_s": "4.6e+13", "log10_rate_constant_per_s": {"rev-vdW-DF2": [-0.4, 2.1, 3.9], "r²SCAN+rVV10": [-4.0, -0.9, 1.4], "optB88-vdW": [-0.9, 1.7, 3.5], "RPBE": [-1.0, 1.6, 3.4], "range": [3.6, 3.0, 2.5], "range_without_RPBE": [3.6, 3.0, 2.5]}}, "backward": {"rev-vdW-DF2_zero_point_change_to_the_top_eV": -0.04, "rev-vdW-DF2_prefactor_over_the_top_at_300_°C_per_s": "2.1e+12", "log10_rate_constant_per_s": {"rev-vdW-DF2": [0.4, 2.5, 4.0], "r²SCAN+rVV10": [-1.6, 0.9, 2.6], "optB88-vdW": [-0.8, 1.6, 3.2], "RPBE": [-4.6, -1.6, 0.5], "range": [5.0, 4.1, 3.5], "range_without_RPBE": [2.0, 1.6, 1.4]}}, "from_the_gas": {"about": "Of an ideal gas that is trapped at every collision, and then either leaves or takes this step, on 15 sites a nm².", "collisions_per_site_and_s_at_10_Pa": [4200.0, 3800.0, 3500.0], "log10_chance_per_collision": {"rev-vdW-DF2": [0.0, 0.0, 0.0], "r²SCAN+rVV10": [0.0, 0.0, 0.0], "optB88-vdW": [0.0, 0.0, 0.0], "RPBE": [-2.6, -3.1, -3.5], "range": [2.6, 3.1, 3.5], "range_without_RPBE": [0.0, 0.0, 0.0]}}}, "in_rev-vdW-DF2": {"apart": {"Al(EtCp)I2*": "Al to 2 Al and 2 Co; C to 1 Al and 1 Co (×2); C to 1 Co (×2); C to 1 Al; I to 2 Al and 2 Co", "AlI2*": "Al to 2 Al and 2 Co; I to 2 Al and 2 Co", "(EtCp)*": "C to 1 Co (×2); C to 1 Al and 1 Co"}, "along_the_path": {"before": {"eV_against_the_top_on_the_structures_mesh": -0.8, "parting_Al1–C16_Å": 2.06, "bonded": "Al to 2 Al and 2 Co; C to 1 Co (×2); C to 1 Al and 1 Co (×2); I to 1 Al and 2 Co; I to 2 Al and 2 Co"}, "top": {"eV_against_the_top_on_the_structures_mesh": 0.0, "parting_Al1–C16_Å": 3.25, "bonded": "Al to 2 Al and 2 Co; C to 1 Co (×2); C to 1 Al and 1 Co (×2); C to 1 Al; I to 2 Al and 2 Co (×2)"}, "after": {"eV_against_the_top_on_the_structures_mesh": -0.31, "parting_Al1–C16_Å": 3.69, "bonded": "Al to 2 Al and 2 Co; C to 1 Co (×2); C to 1 Al; C to 1 Al and 1 Co (×2); I to 2 Al and 2 Co (×2)"}}, "at_the_top": {"bonds_to_the_slab_Å": {"Al1–Co(s)": [2.48, 2.52], "Al1–Al(s)": [2.65, 3.1], "C9–Co(s)": [2.05], "C10–Co(s)": [2.22], "C10–Al(s)": [2.32], "C12–Co(s)": [2.09], "C12–Al(s)": [2.49], "C14–Co(s)": [2.07], "C16–Al(s)": [2.22], "I18–Co(s)": [2.59, 2.73], "I18–Al(s)": [3.07, 3.09], "I19–Co(s)": [2.58, 2.75], "I19–Al(s)": [3.0, 3.19]}, "own_bonds_Å": {"C2–C6": 1.53, "C6–C9": 1.52, "C9–C10": 1.44, "C10–C12": 1.5, "C12–C14": 1.44, "C9–C16": 1.46, "C14–C16": 1.48, "Al1–I18": 3.1, "Al1–I19": 3.12}, "bader_charge_e": -1.17, "bader_charges_e": {"Al1": 0.64, "C2": 0.03, "C6": 0.06, "C9": -0.1, "C10": -0.34, "C12": -0.23, "C14": -0.16, "C16": -0.4, "I18": -0.39, "I19": -0.39}, "work_function_eV": {"clean": 5.01, "with_it": 4.3}, "d_band_centre_of_the_bonded_atoms_when_clean_eV": -0.72, "moment_of_the_cell_μB": 0.63, "largest_move_of_a_slab_atom_Å": 0.31, "wavenumbers_cm-1": "38i 39 47 54 64 68 97 104 106 112 135 157 159 193 198 234 261 311 333 413 531 559 612 698 746 758 819 822 882 896 936 941 965 1024 1030 1053 1105 1177 1233 1246 1250 1294 1320 1357 1366 1411 1439 1443 2857 2894 2921 2958 2988 3014 3039 3058 3071", "structure_Å": "Al1 0.00 0.00 1.95; C2 0.64 -6.29 3.48; H3 -0.18 -6.64 4.12; H4 0.67 -6.95 2.60; H5 1.58 -6.41 4.03; C6 0.40 -4.83 3.08; H7 -0.61 -4.74 2.65; H8 0.40 -4.21 3.99; C9 1.44 -4.24 2.14; C10 2.72 -4.84 1.89; H11 2.96 -5.85 2.25; C12 3.78 -3.78 1.83; H13 4.75 -3.96 2.31; C14 3.10 -2.52 1.91; H15 3.54 -1.65 2.42; C16 1.65 -2.80 2.01; H17 0.99 -2.12 2.59; I18 -2.23 -2.14 2.15; I19 2.83 1.30 2.16; Al(s) -0.99 1.35 -0.11; Al(s) 1.36 -1.96 -0.03; Co(s) 1.39 0.50 -0.04; Co(s) -0.98 -1.17 -0.06; Co(s) 1.45 -4.50 0.11; Al(s) 3.78 -5.34 -0.11; Co(s) 3.74 -2.85 -0.04; Al(s) -3.32 -0.28 -0.06; Al(s) -0.92 -3.74 -0.11; Co(s) -3.20 -2.79 -0.15; Al(s) 1.34 3.00 -0.07; Al(s) 3.79 -0.42 -0.11; Co(s) 3.66 2.07 -0.15"}}, "notes": ["Whatever has over nine atoms other than H is in a wider cell than the rest. Each energy is taken against its own cell's clean slab.", "No barrier was sought between the gas and its adsorbed state."], "doubts": ["Some of these results are doubtful; see the notes after them."], "notes_on_the_results": {"doubts": ["Al(EtCp)I2* is 0.51 eV higher in rev-vdW-DF2 in the lowest pose found with no bond past the usual limit.", "Al(EtCp)I2* has a ring that lies on the slab, and holds its Al by only one carbon, so it's well on the way to splitting.", "AlI2* is 0.52 eV higher in rev-vdW-DF2 in the lowest pose found with no bond past the usual limit.", "The top has a moment, but r²SCAN+rVV10 would make the whole slab a magnet. So that method ran without spin, and its energy includes rev-vdW-DF2's change with spin, of -0.01 eV.", "The top had the program's warning on its electronic state: unconfirmed state."]}, "run_times": ["a search for a fragment's poses with the learned potential PET-MAD (131 atoms): 1,041 s on 16 vCPUs (AMD EPYC).", "a search for a step's saddles with the learned potential PET-MAD, 2 runs (131 atoms): 1,959 to 4,383 s each on 16 vCPUs (AMD EPYC).", "rev-vdW-DF2 search for a saddle and its ends in our DFT code, with the learned potential PET-MAD choosing the steps, 2 runs (131 atoms): 790 to 3,729 s each on 16 vCPUs (AMD EPYC, Intel Xeon).", "rev-vdW-DF2 relaxation of a slab in our DFT code (112 atoms): 90 s on 16 vCPUs (AMD EPYC).", "rev-vdW-DF2 single point on a slab in our DFT code, with a search for lower electronic states, 4 runs (112 to 131 atoms): 33 to 1,714 s each on 16 vCPUs (AMD EPYC, Intel Xeon).", "r²SCAN+rVV10 single point on a slab in our DFT code, with a search for lower electronic states, 2 runs (112 to 131 atoms): 213 to 416 s each on 16 vCPUs (AMD EPYC, Intel Xeon).", "optB88-vdW single point on a slab in our DFT code, with a search for lower electronic states, 2 runs (112 to 131 atoms): 67 to 3,474 s each on 16 vCPUs (AMD EPYC).", "RPBE single point on a slab in our DFT code, with a search for lower electronic states, 2 runs (112 to 131 atoms): 95 to 5,908 s each on 16 vCPUs (AMD EPYC, Intel Xeon).", "searches for saddles and their ends with a learned potential, and not DFT (131 atoms): 42 s on one shared H100.", "rev-vdW-DF2 force constants of an adsorbate by finite differences in our DFT code, 4 runs (131 atoms): 487 to 1,079 s each on 16 vCPUs (AMD EPYC, Intel Xeon)."]}